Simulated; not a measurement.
{"formula": "CsAlP2SeS6", "space_group": "C2", "property": "spin–orbit splittings at the band edges", "method": {"name": "r²SCAN with spin–orbit coupling", "program": "dft", "known_error": "In our tests on 11 semiconductors with no atom heavier than tellurium, r²SCAN's split-off energies were typically 5% under the measured ones (in Carrier and Wei, arXiv:cond-mat/0403409), while its gaps are usually too narrow, and its spin splittings have had only one test against measurement (Sakano et al., arXiv:1205.3005)."}, "notes": ["The bands, and so the gap, were made self-consistent with spin–orbit coupling, with no atom moved.", "Coordinates of k are in the reciprocal axes of the conventional cell.", "The remaining notes are on the crystal's structure and ground state.", "The gap in r²SCAN+rVV10 is typically 20 to 30% too narrow, by our tests."], "values": {"r²SCAN_gap_without_the_coupling_eV": 2.83, "r²SCAN_gap_with_the_coupling_eV": 2.81, "valence_top_at": "near k = (0, 0.42, 0)", "conduction_bottom_at": "near k = (0.21, 0.5, −0.22)", "valence_spin_splitting_meV": 33, "conduction_spin_splitting_meV": 7}, "structure": {"cell": {"a": 8.739, "b": 9.493, "c": 6.872, "beta": 96.87}, "sites": [["Cs", "2a", 0, 0, 0], ["Al", "2b", 0, 0.6027, 0.5], ["P", "4c", 0.2052, 0.2526, 0.5755], ["Se", "2b", 0, 0.1043, 0.5], ["S", "4c", 0.1402, 0.4276, 0.7115], ["S", "4c", 0.1554, 0.6315, 0.2344], ["S", "4c", 0.1803, 0.7755, 0.6613]], "relaxed_in": "r²SCAN+rVV10", "starting_structure": "a calculated one from the Open Quantum Materials Database"}, "ground_state": {"method": "r²SCAN+rVV10", "program": "dft", "energy_above_hull_meV_per_atom": 0, "magnetic_order": "none"}, "notes_on_the_results": {"notes": ["Without the coupling, neither edge is a threefold level that lies clear of the other bands, so no split-off energy is given.", "Spins at the valence edge: the band's two branches lie 33 meV apart, with their spins along [0 1 0]. The edge is a valley away from the k-points at which time reversal makes them meet, so it has no linear coefficient. Of such points the band comes nearest to the edge at Γ, 55 meV lower, near which its branches part by 2αk, with α of 0.23 eV Å roughly along [1 0 0], 0.12 along [0 1 0], and next to nothing at right angles to both.", "Spins at the conduction edge: the band's two branches lie 7.5 meV apart. The edge is a valley away from the k-points at which time reversal makes them meet, so it has no linear coefficient. Of such points the band comes nearest to the edge at Γ, 16 meV higher, near which its branches part by 2αk, with α of 0.10 eV Å roughly along [1 0 1] and next to nothing across it."]}, "run_times": {"this_property": ["r²SCAN single point, 2 runs (11 atoms): 9 s (36 k-points) and 24 s (150 k-points) on 4 vCPUs (Intel Xeon).", "r²SCAN single point with band energies (11 atoms, 36 k-points, bands at 85 k-points): 8 s on 16 vCPUs (AMD EPYC).", "r²SCAN single point with band energies, 2 runs (11 atoms, 36 k-points): 6 s (bands at 15 k-points) and 10 s (bands at 29 k-points) on 4 vCPUs (AMD EPYC).", "r²SCAN+SOC single point with band energies (11 atoms, 36 k-points, with a search for the band edges over many further k-points): 23 s on 16 vCPUs (AMD EPYC).", "Together these used 12 vCPU-minutes."]}}